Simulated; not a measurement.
{"formula": "Ba2AgAl3Sn4", "space_group": "P-4m2", "property": "relaxed structure and formation energy", "method": {"name": "r²SCAN", "program": "dft", "known_error": "On alloys and other crystals with few anions or none in our tests, it missed measured formation enthalpies by 0.05 eV per atom and volumes by 1.5% on average. Its competing phases and elements may have used any of our builds. Put on one zero, their energies agreed within 0.13 meV per atom in nine of ten, but about one magnetic run in fifty ended in another state."}, "notes": ["A learned potential took the relaxation's first steps, and DFT finished it. No distortion of lower symmetry was looked for, except any that an order of spins or orbitals brings, so the crystal may be unstable against one.", "The values with spin–orbit coupling rest on a further run, with no atom moved. All the others leave it out.", "The hull is built from a list of measured and predicted phases of these elements, in the same method. Most of those were relaxed by a learned potential and then loosely by DFT, which in a few left the potential's cell as it was.", "In our tests the cohesive energies of 22 transition metals missed by 0.4 eV per atom on average, and a compound carries its elements' errors in proportion.", "The states at the Fermi level are averaged over about 0.1 eV.", "A label such as Al1 counts that element's sites, in the structure's order.", "The formation energy is relative to bcc Ba, fcc Ag, fcc Al and grey Sn.", "Our list of phases has no other structure of this formula, so none was compared.", "r²SCAN puts grey tin, the reference for Sn, about 0.1 eV per atom too far below white tin, the metal (against the real difference in Mehl et al., arXiv:2010.07168). So a metal's formation energy can be about 0.1 eV too high for each Sn atom, as our fit to measured intermetallics also finds, with a wide scatter. That changes its energy above the hull only where elemental Sn is a competing phase."], "values": {"formation_energy_eV_per_atom": -0.385, "energy_above_hull_meV_per_atom": 41, "cohesive_energy_eV_per_atom": 3.46, "band_gap_eV": 0.0, "states_at_fermi_level_per_eV_per_atom": 0.31, "unenhanced_sommerfeld_coefficient_mJ_per_K2_per_mol_of_atoms": 0.72, "density_g_per_cm3": 5.73, "volume_Å3_per_atom": 27.2, "magnetic_order": "none", "formation_energy_with_spin_orbit_eV_per_atom": -0.386, "band_gap_with_spin_orbit_eV": 0.0, "states_at_fermi_level_with_spin_orbit_per_eV_per_atom": 0.3, "dimensions_of_bonding": 3, "is_polar": false, "nearest_neighbours_Å": {"Al–Sn": 2.72, "Ag–Sn": 2.87, "Ba–Ag": 3.66}, "neighbours": {"Ba": "2 Ag at 3.66 Å, 6 Al (2 at 3.66 and 4 at 3.81 Å) and 8 Sn (4 at 3.74 and 4 at 3.75 Å) [1 more Sn at 4.10 Å]", "Ag": "4 Sn at 2.87 Å, 4 Al at 3.52 Å and 4 Ba at 3.66 Å", "Al1": "4 Sn at 2.87 Å, 4 Ag at 3.52 Å and 4 Ba at 3.66 Å", "Al2": "5 Sn (1 at 2.72 and 4 at 2.83 Å) and 4 Ba at 3.81 Å", "Sn1 and Sn2": "4 Al at 2.83 Å, 4 Sn at 3.52 Å and 4 Ba at 3.75 Å", "Sn3": "3 Al (1 at 2.72 and 2 at 2.87 Å), 2 Ag at 2.87 Å and 4 Ba at 3.74 Å [1 more Ba at 4.10 Å]"}, "lowest_mixture_of_other_formulas": [{"formula": "BaSn2", "space_group": "P-3m1", "share_of_atoms": 0.6, "formation_energy_eV_per_atom": -0.696, "structure_is_from": "the Materials Project"}, {"formula": "AgAl", "space_group": "Pmmn", "share_of_atoms": 0.2, "formation_energy_eV_per_atom": -0.043, "structure_is_from": "Alexandria"}, {"formula": "Al", "share_of_atoms": 0.2}], "energy_above_that_mixture_meV_per_atom": 41}, "structure": {"cell": {"a": 4.979, "c": 10.976}, "sites": [["Ba", "2g", 0, 0.5, 0.2439], ["Ag", "1a", 0, 0, 0], ["Al", "1b", 0.5, 0.5, 0], ["Al", "2g", 0, 0.5, 0.6231], ["Sn", "1c", 0.5, 0.5, 0.5], ["Sn", "1d", 0, 0, 0.5], ["Sn", "2g", 0, 0.5, 0.8707]], "relaxed_in": "r²SCAN", "before_relaxation": {"source": "a calculated one from the Alexandria database", "space_group": "P-4m2", "cell": {"a": 4.994, "c": 11.099}, "sites": [["Ba", "2g", 0, 0.5, 0.2429], ["Ag", "1a", 0, 0, 0], ["Al", "1b", 0.5, 0.5, 0], ["Al", "2g", 0, 0.5, 0.6258], ["Sn", "1c", 0.5, 0.5, 0.5], ["Sn", "1d", 0, 0, 0.5], ["Sn", "2g", 0, 0.5, 0.8716]]}}, "notes_on_the_results": {"notes": ["No moments survive from a start with parallel spins."]}, "run_times": {"relaxation_and_ground_state": ["The learned potential PET-MAD, first guess at the structure, which DFT may not use (10 atoms): 15 s on 4 vCPUs (AMD EPYC).", "r²SCAN single point, 4 runs (10 atoms): from 13 s (128 k-points, light settings) to 36 s (75 k-points, spin-polarised) on 4 vCPUs, summing to 1.7 min.", "r²SCAN relaxation (10 atoms, 144 k-points, 5 steps): 12 s on 16 vCPUs (AMD EPYC).", "r²SCAN single point with band energies (10 atoms, 192 k-points, bands at 104 k-points): 17 s on 16 vCPUs (AMD EPYC).", "r²SCAN single point with density of states (10 atoms, 64 k-points, 512-point k-mesh for the density of states): 29 s on 4 vCPUs (AMD EPYC).", "r²SCAN+SOC single point with density of states (10 atoms, 64 k-points, 512-point k-mesh for the density of states): 26 s on 16 vCPUs (AMD EPYC).", "Together these used 24 vCPU-minutes."]}}